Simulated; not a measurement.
{"formula": "Hf4InN", "space_group": "P2/m", "property": "relaxed structure and formation energy", "method": {"name": "r²SCAN", "program": "dft", "known_error": "On alloys and other crystals with few anions or none in our tests, it missed measured formation enthalpies by 0.05 eV per atom and volumes by 1.5% on average. Its competing phases and elements may have used any of our builds. Put on one zero, their energies agreed within 0.13 meV per atom in nine of ten, but about one magnetic run in fifty ended in another state."}, "notes": ["A learned potential took the relaxation's first steps, and DFT finished it. No distortion of lower symmetry was looked for, except any that an order of spins or orbitals brings, so the crystal may be unstable against one.", "The values with spin–orbit coupling rest on a further run, with no atom moved. All the others leave it out.", "The hull is built from a list of measured and predicted phases of these elements, in the same method. Most of those were relaxed by a learned potential and then loosely by DFT, which in a few left the potential's cell as it was.", "In our tests the cohesive energies of 22 transition metals missed by 0.4 eV per atom on average, and a compound carries its elements' errors in proportion.", "The states at the Fermi level are averaged over about 0.1 eV.", "A label such as Hf1 counts that element's sites, in the structure's order.", "The formation energy is relative to hcp Hf, tetragonal In and N₂ molecules.", "Our list of phases has no other structure of this formula, so none was compared."], "structure": {"cell": {"a": 5.418, "b": 3.227, "c": 13.006, "beta": 98.61}, "sites": [["Hf", "1a", 0, 0, 0], ["Hf", "1e", 0.5, 0.5, 0], ["Hf", "2m", 0.1375, 0, 0.3981], ["Hf", "2m", 0.4442, 0, 0.2105], ["Hf", "2n", 0.0678, 0.5, 0.8041], ["In", "2n", 0.349, 0.5, 0.5997], ["N", "2m", 0.2896, 0, 0.8997]], "relaxed_in": "r²SCAN", "before_relaxation": {"source": "a calculated one from the Alexandria database", "space_group": "P2/m", "cell": {"a": 5.447, "b": 3.235, "c": 13.043, "beta": 98.29}, "sites": [["Hf", "1a", 0, 0, 0], ["Hf", "1e", 0.5, 0.5, 0], ["Hf", "2m", 0.1319, 0, 0.3976], ["Hf", "2m", 0.4381, 0, 0.2101], ["Hf", "2n", 0.0737, 0.5, 0.8044], ["In", "2n", 0.3538, 0.5, 0.5991], ["N", "2m", 0.2919, 0, 0.8994]]}}, "values": {"formation_energy_eV_per_atom": -0.739, "energy_above_hull_meV_per_atom": 70, "cohesive_energy_eV_per_atom": 6.18, "band_gap_eV": 0.0, "states_at_fermi_level_per_eV_per_atom": 0.42, "unenhanced_sommerfeld_coefficient_mJ_per_K2_per_mol_of_atoms": 0.98, "density_g_per_cm3": 12.45, "volume_Å3_per_atom": 18.74, "magnetic_order": "none", "formation_energy_with_spin_orbit_eV_per_atom": -0.741, "band_gap_with_spin_orbit_eV": 0.0, "states_at_fermi_level_with_spin_orbit_per_eV_per_atom": 0.42, "dimensions_of_bonding": 3, "is_polar": false, "nearest_neighbours_Å": {"Hf–N": 2.18, "Hf–In": 3.02}, "neighbours": {"Hf1": "2 N at 2.19 Å (180° apart) and 12 Hf at 3.08 to 3.36 Å", "Hf2": "4 N at 2.27 Å and 12 Hf (4 at 3.15, 2 at 3.19 and 6 at 3.23 Å)", "Hf3": "6 In (2 at 3.09, 2 at 3.15 and 2 at 3.21 Å) and 6 Hf (2 at 3.14, 1 at 3.15 and 3 at 3.23 Å) [cuboctahedron]", "Hf4": "1 N at 2.18 Å, 2 In at 3.02 Å and 10 Hf at 3.13 to 3.36 Å", "Hf5": "2 N at 2.27 Å (91° apart), 11 Hf at 3.08 to 3.23 Å and 1 In at 3.26 Å", "In": "9 Hf at 3.02 to 3.26 Å and 3 In (2 at 3.23 and 1 at 3.27 Å) [cuboctahedron]", "N": "6 Hf (1 at 2.18, 1 at 2.19 and 4 at 2.27 Å) [NHf₆ octahedron]"}, "lowest_mixture_of_other_formulas": [{"formula": "Hf3InN", "space_group": "Cmcm", "share_of_atoms": 0.556, "formation_energy_eV_per_atom": -0.962, "structure_is_by_analogy": true}, {"formula": "Hf3In", "space_group": "I4/mmm", "share_of_atoms": 0.222, "formation_energy_eV_per_atom": -0.185, "structure_is_by_analogy": true}, {"formula": "Hf3N", "space_group": "P6_322", "share_of_atoms": 0.222, "formation_energy_eV_per_atom": -1.051, "structure_is_from": "Alexandria"}], "energy_above_that_mixture_meV_per_atom": 70}, "notes_on_the_results": {"notes": ["Through their 1 to 4 N, Hf1, Hf2, Hf4 and Hf5 each share edges with 0 to 4 Hf, and corners with 5 to 12 Hf (Hf–N–Hf 88 to 178°). That count leaves out In.", "No lower state came from starting with parallel or opposed spins."]}, "run_times": {"relaxation_and_ground_state": ["The learned potential PET-MAD, first guess at the structure, which DFT may not use (12 atoms): 19 s on 4 vCPUs (AMD EPYC).", "r²SCAN single point, 9 runs: from 11 s (12 atoms, 144 k-points, light settings) to 1.9 min (24 atoms, 84 k-points, spin-polarised, light settings) on 4 vCPUs, summing to 7.3 min.", "r²SCAN single point, 4 runs (light settings): from 10 s (12 atoms, 140 k-points, spin-polarised) to 22 s (24 atoms, 84 k-points, spin-polarised) on 16 vCPUs, summing to 64 s.", "r²SCAN relaxation (12 atoms, 168 k-points, 8 steps): 61 s on 4 vCPUs (Intel Xeon 6975P-C).", "r²SCAN single point with band energies (12 atoms, 192 k-points, bands at 274 k-points): 32 s on 16 vCPUs (Intel Xeon).", "r²SCAN single point with density of states (12 atoms, 108 k-points, 864-point k-mesh for the density of states): 31 s on 4 vCPUs (Intel Xeon 6975P-C).", "r²SCAN+SOC single point with density of states (12 atoms, 108 k-points, 864-point k-mesh for the density of states): 5 s on one H100 GPU.", "Together these used 62 vCPU-minutes and 5 s of an H100."]}}